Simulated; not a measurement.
{"formula": "SrPuCl4", "space_group": "C2/c", "property": "Bader charges", "method": {"name": "r²SCAN+U (U = 1 eV on Pu), with Bader's analysis of the density", "program": "our DFT code", "known_error": "In our tests on over 100 crystals, our DFT code's and VASP's mean charges of an element differed by 0.01 e in the median, and by about 0.3 e at most, in perchlorates, where our DFT code's match a calculation with all the electrons."}, "notes": ["A Bader charge is not an oxidation state: in a salt it's usually smaller, and in an alloy it also counts how the atoms share the space.", "Our own script averages the atoms' charges, and gives any maximum of the density on a bond between two like atoms of a non-metal or metalloid to those atoms.", "The values leave out spin–orbit coupling.", "The remaining notes are on the crystal's structure and ground state.", "In our tests, r²SCAN+U put plutonium's dihalides, Pu₂Cl₅ and Pu₂Br₅ 40 to 110 meV per atom below mixtures of the metal and the trihalide. That is doubtful, since a study of the phase diagram of Pu and PuCl₃ found no lower chloride (Los Alamos report LADC-5728).", "The ground state's two gaps alone don't show whether spin–orbit coupling has inverted the bands.", "With spin–orbit coupling a gap in r²SCAN+U is usually too narrow, unless the bands are inverted, so it needn't be nearer the real one than the gap without.", "r²SCAN+U can choose the wrong magnetic order, or give one to a crystal that really has none."], "caution": "The crystal's structure or ground state is in some doubt; see the notes after the results.", "values": {"mean_charges_e": {"Sr": 1.65, "Pu": 1.5, "Cl": -0.79}, "mean_basin_volumes_Å3": {"Sr": 18.8, "Pu": 21.6, "Cl": 30.1}}, "structure": {"cell": {"a": 9.147, "b": 12.998, "c": 6.725, "beta": 124.44}, "sites": [["Sr", "4e", 0, 0.1367, 0.25], ["Pu", "4e", 0, 0.5047, 0.25], ["Cl", "8f", 0.1179, 0.3227, 0.5746], ["Cl", "8f", 0.1944, 0.057, 0.7563]], "relaxed_in": "r²SCAN+U (U = 1 eV on Pu)", "starting_structure": "a calculated one, made by putting other elements into a structure from the Materials Project or the Crystallography Open Database and relaxing it with the learned potential PET-OMat"}, "ground_state": {"method": "r²SCAN+U", "program": "our DFT code", "energy_above_hull_meV_per_atom": 0, "magnetic_order": "ferromagnetic", "kind_of_order_is_decided_in_this_method": false}, "notes_on_the_results": {"notes": ["The basins leave out 2% of the cell, where the density is under 0.001 electrons per bohr³.", "The remaining notes are on the crystal's structure and ground state.", "The lowest calculated mixture of competing phases rests on the fitted energy of Pu, with which that metal's compounds can be off by 1 eV for each of its atoms. Alloys and other metal-rich compounds of Pu are left out in r²SCAN+U, and one of them might lower the mixture.", "The ground state's moments on plutonium are the spins alone, without the orbital moments that spin–orbit coupling brings. The real moments on plutonium, and their order, may be quite different, or they may vanish.", "The magnetic order is undecided, since the lowest states are too close to rank with confidence."]}, "run_times": {"this_property": ["Our DFT code, r²SCAN+U single point with Bader charges (12 atoms, 120 k-points, spin-polarised): 20 s on 16 vCPUs (AMD EPYC)."]}}